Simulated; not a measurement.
{"formula": "Cs3Sc2Cl9", "space_group": "R-3c", "property": "electric field gradients and quadrupole couplings", "method": {"name": "r²SCAN+rVV10", "program": "dft", "known_error": "In our tests on 74 crystals, 83 quadrupole couplings of various elements lay typically 10% from the measured ones, and within 25% four times in five, though small ones can be far off."}, "notes": ["The gradients are for atoms at rest. Vzz is the tensor's principal value of largest size. A coupling is the size of eQVzz/h, for the isotope's tabulated quadrupole moment Q (Stone, IAEA, INDC(NDS)-0833, 2021). A site's number counts its element's sites in the structure's order.", "The remaining notes are on the crystal's structure and ground state.", "The gap of a halide in r²SCAN+rVV10 is typically 25 to 35% too narrow, by our tests."], "structure": {"cell": {"a": 12.598, "c": 17.848}, "sites": [["Cs", "18e", 0.339, 0, 0.25], ["Sc", "12c", 0, 0, 0.1518], ["Cl", "18e", 0.847, 0, 0.25], ["Cl", "36f", 0.0035, 0.1694, 0.4118]], "relaxed_in": "r²SCAN+rVV10", "starting_structure": "a measured one from the Crystallography Open Database"}, "values": {"sites": {"Cs": {"Vzz_1e21_V_per_m2": 1.41, "asymmetry": 0.37, "isotope": "133Cs", "quadrupole_coupling_size_MHz": 0.117, "highest_NQR_line_MHz": 0.025}, "Sc": {"Vzz_1e21_V_per_m2": 1.06, "asymmetry": 0.0, "isotope": "45Sc", "quadrupole_coupling_size_MHz": 5.62, "highest_NQR_line_MHz": 1.2}, "Cl1": {"Vzz_1e21_V_per_m2": -5.73, "asymmetry": 0.16, "Vzz_axis": "at right angles to c", "isotope": "35Cl", "quadrupole_coupling_size_MHz": 11.3, "highest_NQR_line_MHz": 5.68}, "Cl2": {"Vzz_1e21_V_per_m2": 4.39, "asymmetry": 0.39, "Vzz_axis": "towards a neighbouring Sc", "isotope": "35Cl", "quadrupole_coupling_size_MHz": 8.67, "highest_NQR_line_MHz": 4.44}}}, "ground_state": {"method": "r²SCAN+rVV10", "program": "dft", "energy_above_hull_meV_per_atom": 0, "magnetic_order": "none"}, "notes_on_the_results": {"notes": ["By Löwdin's projections, Cl1's p orbital along the axis of Vzz holds 1.87 electrons, and the two across it 1.79 each on average; Cl2's p orbital along the axis of Vzz holds 1.76 electrons, and the two across it 1.84 each on average. These counts move charge from anions to cations, so they compare only between sites with like neighbours, and to about 0.03 electron. In our tests an imbalance of under 0.2 electron followed the gradient poorly."]}, "run_times": {"this_property": ["r²SCAN+rVV10 single point with electric field gradients (28 atoms, 54 k-points): 17 s on 16 vCPUs (AMD EPYC).", "r²SCAN+rVV10 single point (28 atoms, 54 k-points): 21 s on 16 vCPUs (AMD EPYC).", "Together these used 10 vCPU-minutes."]}}